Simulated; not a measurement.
{"formula": "GdGeSbO6", "space_group": "P312", "property": "Mössbauer parameters", "of": {"nucleus": "155Gd"}, "method": {"name": "r²SCAN", "program": "dft", "known_error": "In our tests its isomer shifts missed 17 measured ones by 0.02 mm/s on average, of a range of 0.7."}, "notes": ["The parameters are for atoms at rest. Velocities are for the γ ray of 86.5 keV. The coupling is eQVzz, for the ground level's tabulated quadrupole moment Q of +1270 mb (Stone, IAEA, INDC(NDS)-0833, 2021).", "The isomer shift is against a source in SmPd₃, from the density at the nucleus by a straight line that is fitted to the measured shifts of 17 sites. Thirteen of those sites are in closely related silicides, and none is in an oxide. In our tests on three metals, Vzz was 0.4 to 1.6 times the measured one.", "Spin–orbit coupling is left out, which can move the gradients at and beside Gd and Sb. In our tests it moved some heavy elements' by next to nothing, and Bi's in Bi₂Se₃ by over half.", "The gradients are those of the magnetic state, whose order, uneven filling of the orbitals or slight distortion can give a site a gradient or an asymmetry that the structure's symmetry forbids.", "The remaining notes are on the crystal's structure and ground state.", "The gap in r²SCAN is typically 20 to 30% too narrow, by our tests.", "r²SCAN can choose the wrong magnetic order, or give one to a crystal that really has none."], "caution": "The crystal's structure or ground state is in some doubt; see the notes after the results.", "structure": {"cell": {"a": 5.091, "c": 4.984}, "sites": [["Gd", "1a", 0, 0, 0], ["Ge", "1d", "1/3", "2/3", 0.5], ["Sb", "1f", "2/3", "1/3", 0.5], ["O", "6l", 0.0118, 0.3726, 0.2848]], "relaxed_in": "r²SCAN", "starting_structure": "a calculated one, made by putting other elements into a structure from the Materials Project or the Crystallography Open Database and relaxing it with the learned potential PET-OMat"}, "values": {"sites": {"Gd": {"isomer_shift_mm_per_s": 0.55, "quadrupole_coupling_mm_per_s": -4.15, "Vzz_1e21_V_per_m2": -9.43, "asymmetry": 0, "Vzz_axis": "along c"}}}, "ground_state": {"method": "r²SCAN", "program": "dft", "energy_above_hull_meV_per_atom": 0, "magnetic_order": "ferromagnetic", "kind_of_order_is_decided_in_this_method": false}, "notes_on_the_results": {"notes": ["No hyperfine field is given, since in our tests at Eu and Gd its contact part was 3 to 8 times the whole measured field.", "The remaining notes are on the crystal's structure and ground state.", "The magnetic order is undecided, since the lowest states are too close to rank with confidence.", "The gap depends on the order: in r²SCAN and on the same k-points, another state, with opposed spins and no net moment, has a gap that is 0.07 eV wider."]}, "run_times": {"this_property": ["r²SCAN single point with electric field gradients (9 atoms, 8×8×8 k-mesh, spin-polarised): 72 s on 4 vCPUs (AMD EPYC)."]}}